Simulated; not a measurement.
{"series": "A molecule breaks one of a surface atom's bonds (the etchant: H₂O₂; the proton's relay: none; the atom's end groups: (OH)₂; the atom's bonds to the solid: 2; the earlier steps: 1 × H₂O; the kind of bond: one to the solid)", "what_changes": "the surface and its site, and where an atom has unlike bonds the one that breaks", "about": "These values are gathered from the members' own records, and the series may have further members that aren't given here. A pair of members is compared in the methods that have both. The methods disagree on it if two put it in opposite orders, each by more than any stated margin, and it's otherwise too close to tell if one is within that margin. Signs are counted likewise. A percentage is null where the mean size is within the margin. Agreement between methods doesn't show that they're right.", "quantities": [{"quantity": "the reaction energy, in eV", "methods_and_checks": ["Plane-wave PAW DFT on slabs in the DFT code, with no zero-point terms. A learned potential proposed the structures, r²SCAN+rVV10 converged them, and any other method is a single point on those. Where 17 saddles from the same search were set against experiments, mostly for small molecules on silicon and metals, r²SCAN+rVV10's energy from the gas was off by 0.38 eV on average (70% of their mean size), and too low in 16. Against seven measured activation energies of eliminations from silanes, halodisilanes and germanes in the gas, r²SCAN+rVV10 with zero-point terms was off by 0.18 eV on average (8%), and missed our mark on the changes between like reactions (0.28 eV off, or about 100% of their mean size). On those molecules ωB97M-V (7%) and CCSD(T) (5%) met our marks. The highest step of one atom's removal didn't predict the measured activation energies of eight whole etches of Si and SiO₂, and missed our mark. Three of those, all by halogens or their atoms, had a stage for which no path to a stable product was found, and the other five were off by 0.8 eV on average (about 80%). RPBE has no dispersion term, so can put a state that dispersion binds, as it does a large adsorbed molecule, far too high. The methods' agreement is therefore also counted without it."], "members": [{"member": "Si(100)-(2×1), with one H on each dimer atom; site 1; (*Si)₂Si(OH)₂; bond to *Si (a back bond)", "note": "Its own record lists a doubt. A search for the etchant's first reaction there has a record of its own.", "r²SCAN+rVV10": -4.99, "HSE06-D3(BJ)": -4.73, "rev-vdW-DF2": -4.6, "RPBE": -3.78, "ωB97M-V": -5.13}, {"member": "Si(111), with one H on each top Si atom; site 1; (*Si)₂Si(OH)₂; bond to *Si (a back bond)", "note": "Its own record lists a doubt. A search for the etchant's first reaction there has a record of its own.", "r²SCAN+rVV10": -4.67, "HSE06-D3(BJ)": -4.41, "rev-vdW-DF2": -4.3, "RPBE": -3.48, "ωB97M-V": -4.79}], "agreement": {"margin": 0.03, "all methods but RPBE": {"on_each_member's_sign": {"agree": 2, "disagree": 0}, "on_each_pair's_order": {"agree": 1, "disagree": 0}}, "all methods": {"on_each_member's_sign": {"agree": 2, "disagree": 0}, "on_each_pair's_order": {"agree": 1, "disagree": 0}}, "HSE06-D3(BJ) against r²SCAN+rVV10": {"on_each_member's_sign": {"agree": 2, "disagree": 0}, "on_each_pair's_order": {"agree": 1, "disagree": 0}, "mean_difference": 0.26, "mean_absolute_difference_as_percent_of_the_mean_size": 5.4, "mean_absolute_difference_in_changes_between_members_as_percent_of_their_mean_size": 0.0}, "rev-vdW-DF2 against r²SCAN+rVV10": {"on_each_member's_sign": {"agree": 2, "disagree": 0}, "on_each_pair's_order": {"agree": 1, "disagree": 0}, "mean_difference": 0.38, "mean_absolute_difference_as_percent_of_the_mean_size": 7.9, "mean_absolute_difference_in_changes_between_members_as_percent_of_their_mean_size": 6.3}, "ωB97M-V against r²SCAN+rVV10": {"on_each_member's_sign": {"agree": 2, "disagree": 0}, "on_each_pair's_order": {"agree": 1, "disagree": 0}, "mean_difference": -0.13, "mean_absolute_difference_as_percent_of_the_mean_size": 2.7, "mean_absolute_difference_in_changes_between_members_as_percent_of_their_mean_size": 6.2}, "RPBE against r²SCAN+rVV10": {"on_each_member's_sign": {"agree": 2, "disagree": 0}, "on_each_pair's_order": {"agree": 1, "disagree": 0}, "mean_difference": 1.2, "mean_absolute_difference_as_percent_of_the_mean_size": 24.8, "mean_absolute_difference_in_changes_between_members_as_percent_of_their_mean_size": 6.3}}}]}